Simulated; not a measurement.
{"subject": "Diffusion of one Cu adatom on Al(111) with Co in a quarter of its top layer", "series": ["Adatoms on Al(111) with Co in a quarter of its top layer, in which the adatom changes", "Cu adatoms on Al(111), with a solute in a quarter of its top layer, in which the solute changes"], "substrate": "The cell has Al₆₀Co₄ and one adatom, in 11.35 × 11.35 Å at 60°, and is 22.5 Å high. It was cut from the fcc crystal (a = 4.014 Å in PBEsol), with close-packed rows along x, and its lowest 32 atoms are held. The added element's arrangement is a chosen model, p(2×2), and wasn't compared with others, such as mixed, clustered or misfitted ones. The clean slab was relaxed in each semilocal method, also from one random shake, after which it distorted by up to 1.95 Å in PBEsol (which lowers the cell by 1.69 eV) and by up to 2.10 Å in RPBE (which lowers the cell by 1.42 eV). Each method keeps its own lowest structure, and the others' began from r²SCAN+rVV10's. The lowest site's slab was also relaxed without its adatom. It ended under that clean slab, by 0.39 eV in PBEsol (with atoms moved by up to 1.3 Å) and 0.35 eV in RPBE (with atoms moved by up to 1.4 Å). So there adsorption energies count from that reconstructed layer, which this cell's size may select, and whose arrangement the site may or may not share. The clean surface's other values, the changes from it and the names of places are of the first structure. No other reconstruction was tried, whatever the real face does.", "method": {"PBEsol": "Plane-wave PAW in the DFT code, with a cutoff of 420 eV (the middle of a smooth one), 3 × 3 k-points centred on Γ, Gaussian smearing of 0.15 eV extrapolated to zero, and a dipole correction. Sites and saddles were run without spin, unless a test of each found a lower magnetic state. Each site and saddle is converged to 0.03 eV/Å on DFT's own forces, and each saddle's DFT curvature along its path is negative or nearly zero, unless a doubt says otherwise. Forces had an SCF tolerance of 1e-6 eV an atom, which is looser than the default. Each energy had the default, and the program's search for lower electronic states. In a magnetic slab that search keeps the order of the slab's moments.", "r²SCAN+rVV10": "Converged in the same way at its own lattice constant (-0.6%), with a cutoff of 510 eV. PBEsol's points didn't give its barriers, so it had a search of its own, from those paths.", "RPBE": "Converged in the same way at its own lattice constant (+1.3%), with a cutoff of 420 eV. Its points began at PBEsol's, and it had no search of its own for other sites or paths.", "search": "The learned potential PET-OMat-S v1.0.0 and then PET-OMAD-S v1.0.0, corrected to this case's 131 PBEsol points, proposed the structures. From 43 unlike places it found 19 sites and traced 28 paths between sites, and 2 exchanges with one surface atom, of which DFT followed the lowest if it came within about 0.6 eV of the hops. Every energy here is DFT's, but which sites a saddle joins, and the stability of each point in other directions, rest on that corrected potential.", "left_out": "The energies have no zero-point or thermal part, and no spin–orbit coupling. The cell is neutral, and the surface has no defects but those named."}, "known_errors": ["No measurement on a strained, capped, alloyed or partly covered metal was compared. Against 87 measured barriers on flat faces, mostly of metals, r²SCAN+rVV10's median error is 26% (0.08 eV), more often too high than too low, which misses our mark of 20%. Between cases that share an adatom or a substrate and differ by over 0.1 eV, it has the right order in 169 of 186 pairs, with a mean error of 47% of the mean difference. The measurements have errors too, and those of different laboratories sometimes differ severalfold. On the 67 that all three have, the median errors are 25% in r²SCAN+rVV10, 26% in PBEsol and 19% in RPBE.", "Against 26 measured adsorption energies of metal atoms, nearly all on metals, r²SCAN+rVV10's median error is 26% (0.53 eV; always guessing the measured median gives 15%), and it binds too strongly in 21. That misses our mark of 10%.", "A harder search from other starts, begun on another potential, was made for 24 random cases of this sort. It changed none of 31 barriers by over 0.03 eV, and 2 more had a value in only one of the searches. Rearranged structures are only met by chance, and it met one over 0.1 eV below the usual search's lowest in 1 of those cases. In one its lowest site was 1.6 eV (20%) higher.", "In 15 random cases on flat metals, two more layers with a finer k-mesh and more vacuum changed barriers by a mean of 0.01 eV (2% of their mean size) and at most 0.03 eV, and adsorption energies by a mean of 0.04 eV (1% or less of their mean size) and at most 0.14 eV. In 1 case the larger cell gave no barrier. In one more the two cells' lowest sites were unlike structures, 2.8 eV apart.", "In 11 random cases on flat metals, a wider cell changed barriers by a mean of 0.01 eV (3% of their mean size) and at most 0.07 eV, and adsorption energies by a mean of 0.04 eV (1% of their mean size) and at most 0.11 eV. In one more the two cells' lowest sites were unlike structures, 1.1 eV apart."], "meanings": "An adsorption energy is from the clean slab and the free atom, and is negative where the atom binds. A barrier for hopping is the highest saddle on the lowest route that was found from the adatom's lowest site to a copy of it, less that site's energy. A structure counts as rearranged, and not as a site, if an atom of the slab has left its place, or if the adatom lies over 2 Å below where it would touch the slab from above (by covalent radii). In an exchange the adatom takes a surface atom's place, and that atom becomes the adatom. Its barrier also counts from the lowest site.", "doubts": ["Some of these results are doubtful; see the notes after them."], "energies_eV": {"barrier for hopping, in the easiest direction": {"PBEsol": 1.587, "RPBE": 1.376}, "barrier for hopping, in any other direction": {"PBEsol": 1.872, "RPBE": 1.608}, "barrier for exchange with a surface atom": {"PBEsol": 1.463, "RPBE": 1.363}, "adsorption energy": {"PBEsol": -4.532, "RPBE": -3.561}}, "not_found": ["r²SCAN+rVV10 has no barrier for hopping in the easiest direction, as the starts that were followed sank or reacted on the learned potential. That is no proof that DFT has no site on the surface."], "agreement_between_methods": ["The barrier for hopping spans 0.211 eV among these 2 methods, or 14% of their mean size.", "The adsorption energy spans 0.971 eV among these 2 methods, or 24% of their mean size.", "Of the easiest hop and exchange, exchange is lower in PBEsol, while the two lie within 0.02 eV in RPBE.", "They agree on the sign of each energy that more than one of them gives."], "rates_per_second": {"about": "At 25, 100, 250 and 400 °C, for crossing one copy of that saddle from the site that its barrier counts from, by transition-state theory with no tunnelling or recrossing. Every method takes PBEsol's prefactors, which treat the adatom alone, on a held slab, as a quantum harmonic oscillator. The prefactors haven't been checked against measurements, and an error of 0.1 eV in a barrier changes a rate 49-fold at 25 °C and 5.6-fold at 400 °C.", "hopping, in the easiest direction": {"prefactor": "4.1e12, 4.1e12, 4.1e12, 4.1e12 (assumed to be that for hopping in any other direction, so these rates may be tenfold off or more)", "PBEsol": "6.2e-15, 1.5e-9, 2.1e-3, 5.3e0", "RPBE": "2.3e-11, 1.1e-6, 2.3e-1, 2.0e2", "fastest_over_slowest": "3.7e3, 7.1e2, 1.1e2, 38"}, "hopping, in any other direction": {"prefactor": "4.1e12, 4.1e12, 4.1e12, 4.1e12 (from vibrations of 3.9, 4.5 and 5.0 THz at the site, and 4.4 and 4.9 THz across the saddle)", "PBEsol": "9.4e-20, 2.1e-13, 3.8e-6, 3.9e-2", "RPBE": "2.7e-15, 7.8e-10, 1.3e-3, 3.7e0", "fastest_over_slowest": "2.9e4, 3.7e3, 3.5e2, 95"}, "exchange with a surface atom": {"prefactor": "4.1e12, 4.1e12, 4.1e12, 4.1e12 (assumed to be that for hopping in any other direction, so these rates may be tenfold off or more)", "PBEsol": "7.7e-13, 7.1e-8, 3.3e-2, 4.5e1", "RPBE": "3.8e-11, 1.6e-6, 3.0e-1, 2.5e2", "fastest_over_slowest": "49, 22, 9.2, 5.6"}}, "routes_in_PBEsol": {"barrier for hopping, in the easiest direction": "On the corrected potential the route has 6 moves, of 3.0, 2.9, 0.3, 4.5, 0.9 and 2.9 Å, and advances by (11.4, 0.0) Å.", "barrier for hopping, in any other direction": "On the corrected potential the route has 8 moves, of 3.0, 3.5, 3.2, 2.4, 4.3, 0.3, 2.9 and 3.0 Å, and advances by (-5.7, 9.8) Å.", "barrier for exchange with a surface atom": "On the corrected potential the Al atom that is pushed out ends 4.8 Å from where the adatom was."}, "sites_and_saddles_in_PBEsol": {"lowest site": {"nearest_neighbours_A": "1 Al at 2.47, 1 Al at 2.48, 2 Al at 2.49, 1 Al at 2.52, 1 Co at 2.60", "height_over_the_clean_slab's_outermost_atom_A": -0.04, "most_displaced_atom_of_the_slab": "Al, by 1.22 Å, with its neighbours 1 Co at 2.42, 1 Cu at 2.48, 1 Al at 2.74, 1 Al at 2.75, 1 Al at 2.76 Å", "adatom's_Bader_charge_e": -1.26, "adatom's_Hirshfeld_moment_muB": 0.0, "atoms_around_the_adatom_A": "Cu 0.00 0.00 0.00; Al -0.08 0.13 -2.47; Al 2.26 1.01 -0.13; Al -0.07 2.47 -0.34; Al 1.61 -1.90 -0.07; Al -2.22 -1.13 -0.40; Co -2.04 1.25 -1.02; Al -0.67 -3.64 -0.36; Al 1.46 -2.37 -2.70; Al 2.90 0.13 -2.64; Al -1.41 -2.39 -2.79; Al -2.87 0.08 -2.85; Al 1.51 2.60 -2.74; Al -1.27 2.70 -2.79"}, "saddle of the hop in the easiest direction": {"energy_over_the_lowest_site_eV": 1.587, "nearest_neighbours_A": "1 Co at 2.31, 2 Al at 2.39", "height_over_the_clean_slab's_outermost_atom_A": 0.97, "most_displaced_atom_of_the_slab": "Al, by 1.04 Å, with its neighbours 1 Co at 2.43, 1 Al at 2.70, 1 Al at 2.72, 1 Al at 2.81 Å", "adatom's_Bader_charge_e": -0.69, "adatom's_Hirshfeld_moment_muB": 0.0, "adatom's_rough_share_of_the_motion_along_the_path": 0.38, "atoms_around_the_adatom_A": "Cu 0.00 0.00 0.00; Co 0.59 0.88 -2.06; Al 0.87 -1.72 -1.40; Al -1.91 0.43 -1.37; Al -1.84 -2.52 -1.03; Al -0.03 3.10 -1.43; Al 2.65 1.96 -1.34; Al -0.09 -0.47 -3.82; Al 2.70 -0.35 -3.08"}, "saddle of the hop in another direction": {"energy_over_the_lowest_site_eV": 1.872, "nearest_neighbours_A": "2 Al at 2.32, 1 Al at 2.64", "height_over_the_clean_slab's_outermost_atom_A": 1.03, "most_displaced_atom_of_the_slab": "Al, by 1.24 Å, with its neighbours 1 Co at 2.49, 1 Al at 2.77, 1 Al at 2.81, 2 Al at 2.85 Å", "adatom's_Bader_charge_e": -0.87, "adatom's_Hirshfeld_moment_muB": 0.0, "adatom's_rough_share_of_the_motion_along_the_path": 0.85, "atoms_around_the_adatom_A": "Cu 0.00 0.00 0.00; Al -1.62 -0.01 -1.66; Al 1.61 -0.28 -1.64; Al 0.51 2.25 -1.29; Co 0.08 -2.22 -1.86; Al -2.20 -2.76 -1.18; Co -1.75 2.62 -2.12; Co 2.86 1.86 -1.99; Al 0.00 -1.07 -3.87; Al 2.47 -2.89 -1.42"}, "saddle of the exchange": {"energy_over_the_lowest_site_eV": 1.463, "nearest_neighbours_A": "1 Al at 2.44, 1 Al at 2.46, 1 Al at 2.58, 1 Al at 2.62, 1 Co at 2.64, 1 Co at 2.66, 1 Al at 2.67", "height_over_the_clean_slab's_outermost_atom_A": 0.03, "most_displaced_atom_of_the_slab": "Al, by 2.50 Å, with its neighbours 1 Co at 2.34, 2 Al at 2.70 Å", "adatom's_Bader_charge_e": -0.88, "adatom's_Hirshfeld_moment_muB": 0.0, "change_in_the_work_function_eV": 0.25, "adatom's_rough_share_of_the_motion_along_the_path": 0.02, "atoms_around_the_adatom_A": "Cu 0.00 0.00 0.00; Al -0.29 0.18 -2.42; Al 0.63 -2.38 0.11; Al -0.28 2.51 -0.51; Al -2.29 -1.21 -0.40; Co 1.82 1.47 -1.22; Co -2.18 1.15 -1.00; Al 2.57 -0.65 -0.30; Al 2.26 1.66 1.07; Al 1.02 -2.52 -2.64; Al 2.44 -0.04 -2.91; Al 0.94 2.74 -2.94; Al -1.79 -2.45 -2.84"}, "end of the exchange": {"nearest_neighbours_A": "1 Al at 2.44, 1 Al at 2.47, 1 Al at 2.50, 1 Al at 2.54, 1 Co at 2.57, 1 Al at 2.58, 1 Co at 2.79", "height_over_the_clean_slab's_outermost_atom_A": -0.12, "most_displaced_atom_of_the_slab": "Al, by 3.58 Å, with its neighbours 1 Co at 2.39, 2 Al at 2.62, 1 Al at 2.70, 1 Al at 2.75 Å", "adatom's_Bader_charge_e": -1.01, "adatom's_Hirshfeld_moment_muB": 0.0, "atoms_around_the_adatom_A": "Cu 0.00 0.00 0.00; Al -0.31 0.21 -2.41; Al 0.64 -2.36 0.36; Al 2.43 -0.59 -0.07; Al -0.11 2.51 -0.35; Co -2.08 1.24 -0.88; Al -2.29 -1.14 -0.28; Co 2.08 1.59 -0.98; Al 1.10 -2.38 -2.42; Al 2.52 0.07 -2.74; Al -1.73 -2.37 -2.69; Al 1.10 2.77 -2.77; Al -3.09 0.17 -2.74; Al -1.66 2.73 -2.71"}}, "clean_surface": {"work_function_eV": {"PBEsol": 4.02, "r²SCAN+rVV10": 4.07, "RPBE": 3.9}, "largest_Hirshfeld_moment_of_an_atom_muB": {"PBEsol": 0.0, "r²SCAN+rVV10": 1.33, "RPBE": 0.0}}, "free_atom": {"moment_muB": {"PBEsol": 1.0, "r²SCAN+rVV10": 1.0, "RPBE": 1.0}}, "notes_on_the_results": {"doubts": ["At the lowest site the atom lies at least partly within the top layer, so it is no ordinary adatom, and a hop's barrier includes its climb out.", "At the end of the exchange an atom far from the adatom has moved by 0.4 Å, so its energy probably depends on the cell's size.", "The clean slab is magnetic in r²SCAN+rVV10 (up to 1.33 μB on an atom), but not in PBEsol and RPBE. That magnetism may be an error of the functional, which its values then carry.", "The clean slab takes another structure in PBEsol and RPBE than in r²SCAN+rVV10, so their values are for unlike surfaces."]}, "run_times": ["r²SCAN+rVV10 relaxation of a bulk metal in the DFT code (1 atoms): 7 s on 8 vCPUs (AMD EPYC).", "r²SCAN+rVV10 relaxation of a clean slab (64 atoms): 330 s on 16 vCPUs (AMD EPYC).", "PBEsol relaxation of a bulk metal in the DFT code (1 atoms): 5 s on 8 vCPUs (AMD EPYC).", "PBEsol relaxation of a clean slab, 2 runs (64 atoms): 39 to 112 s each on 16 vCPUs (AMD EPYC).", "search for sites and paths on the learned potential PET-OMat-S v1.0.0 (65 atoms): 539 s on 8 vCPUs (Intel Xeon).", "PBEsol single points that steer the search in the DFT code, 20 runs (65 atoms): 13 to 108 s each on 16 vCPUs (AMD EPYC, Intel Xeon).", "search for sites and paths on the learned potential PET-OMAD-S v1.0.0, corrected to the DFT points so far, 5 runs (65 atoms): 43 to 1,956 s each on 8 vCPUs (AMD EPYC, Intel Xeon).", "search for sites and paths on the learned potential PET-OMAD-S v1.0.0, corrected to the DFT points so far, 12 runs (65 atoms): 190 to 2,115 s each on 16 vCPUs (AMD EPYC, Intel Xeon).", "PBEsol points that settle a minimum, and its search for lower states, in the DFT code, 2 runs (65 atoms): 94 to 123 s each on 16 vCPUs (AMD EPYC).", "PBEsol points that settle a saddle, and its search for lower states, in the DFT code, 8 runs (65 atoms): 96 to 180 s each on 16 vCPUs (AMD EPYC).", "PBEsol single point of a clean slab, with the search for lower states, in the DFT code (64 atoms): 75 s on 16 vCPUs (AMD EPYC).", "PBEsol states of a free atom in the DFT code (1 atoms): 11 s on 8 vCPUs (AMD EPYC).", "PBEsol single points for the adatom's vibrations in the DFT code, 2 runs (65 atoms): 45 to 51 s each on 16 vCPUs (AMD EPYC).", "r²SCAN+rVV10 single point of a clean slab, with the search for lower states, in the DFT code (64 atoms): 407 s on 16 vCPUs (AMD EPYC).", "r²SCAN+rVV10 states of a free atom in the DFT code (1 atoms): 30 s on 8 vCPUs (AMD EPYC).", "r²SCAN+rVV10 points that settle a minimum, and its search for lower states, in the DFT code, 2 runs (65 atoms): 231 to 1,085 s each on 16 vCPUs (AMD EPYC).", "r²SCAN+rVV10 points that settle a saddle, and its search for lower states, in the DFT code, 5 runs (65 atoms): 256 to 617 s each on 16 vCPUs (AMD EPYC, Intel Xeon).", "r²SCAN+rVV10 single points that steer the search in the DFT code (65 atoms): 81 s on 16 vCPUs (AMD EPYC).", "RPBE relaxation of a bulk metal in the DFT code (1 atoms): 6 s on 8 vCPUs (AMD EPYC).", "RPBE relaxation of a clean slab, 2 runs (64 atoms): 58 to 128 s each on 16 vCPUs (AMD EPYC).", "RPBE single point of a clean slab, with the search for lower states, in the DFT code (64 atoms): 77 s on 16 vCPUs (AMD EPYC).", "RPBE states of a free atom in the DFT code (1 atoms): 11 s on 8 vCPUs (AMD EPYC).", "RPBE points that settle a minimum, and its search for lower states, in the DFT code (65 atoms): 93 s on 16 vCPUs (AMD EPYC).", "RPBE points that settle a saddle, and its search for lower states, in the DFT code, 5 runs (65 atoms): 92 to 252 s each on 16 vCPUs (AMD EPYC, Intel Xeon).", "PBEsol single points that steer the search in the DFT code (65 atoms): 11 s on one H100.", "PBEsol points that settle a minimum, and its search for lower states, in the DFT code (65 atoms): 24 s on one H100.", "PBEsol points that settle a saddle, and its search for lower states, in the DFT code, 4 runs (65 atoms): 27 to 40 s each on one H100.", "r²SCAN+rVV10 points that settle a saddle, and its search for lower states, in the DFT code, 2 runs (65 atoms): 39 to 54 s each on one H100.", "r²SCAN+rVV10 single points that steer the search in the DFT code (65 atoms): 13 s on one H100.", "RPBE points that settle a saddle, and its search for lower states, in the DFT code, 2 runs (65 atoms): 27 s each on one H100.", "PBEsol relaxation of a clean slab (64 atoms): 11 s on one H100.", "PBEsol single point of a clean slab, with the search for lower states, in the DFT code (64 atoms): 20 s on one H100.", "RPBE relaxation of a clean slab (64 atoms): 10 s on one H100.", "RPBE single point of a clean slab, with the search for lower states, in the DFT code (64 atoms): 25 s on one H100."]}